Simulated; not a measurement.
{"material": "amorphous B₀.₈Ga₀.₂O₁.₅ on GaN", "family": "amorphous insulators on GaN and silicon carbide", "design": {"channel": "GaN", "host": "B", "guest": "Ga", "share": 0.2, "nitrogen": 0}, "what": "band alignment of amorphous B₀.₈Ga₀.₂O₁.₅ on GaN(0001)", "method": "The line-up is the mean of 10 stacks in r²SCAN, and the insulator's edges are the median of 6 vibrating cells in dielectric-dependent PBE0. All were quenched with the learned potential PET-MAD. The channel's edges are HSE06's, with spin–orbit coupling. The code is our DFT code, but for the channel's lattice and spin–orbit shift and the permittivity, which are VASP's. The interfaces are abrupt, with no interlayer. A stack has a gap if r²SCAN gives it over 0.3 eV at its one k-point. The others are averaged in, and the barriers are unsound if they are the majority. The optical permittivity is from r²SCAN in VASP.", "check_against_measurements": {"summary": "Barriers for holes were compared with 18 photoemission values from three groups, mostly of simple oxides on GaN. A change of insulator within one group's values was 0.63 eV off, against 1.03 eV for predicting no change, but among the metal oxides alone it was hardly better than predicting no change. Barriers for electrons failed the same check (1.6 eV off, no better than no change), and oxynitrides, the interface's own dipole and the other properties are unchecked.", "properties": {"barrier for holes": {"bar": "missed, with an error in a change of 0.63 eV, where 0.5 was allowed and predicting no change gives 1.03", "least_change_taken_as_resolved": "0.65 eV"}}, "failed": {"barrier for electrons": "an error in a change of 1.63 eV, against a bar of 0.50 and 1.60 for predicting no change"}}, "known_limit": "Against 12 measured cases on GaN and SiC, ten of this method's conduction edges were within about 0.8 eV, as often high as low. MgO's was about 3 eV too low, and that of an oxide of Al and Ti 1.5 eV too high. So a change in the barrier for electrons between insulators was no better than predicting none.", "caveats": ["By our own rule, a cell is partly crystallised if its cations' strongest Bragg peak is over half a perfect crystal's. Glassy ones have 0.15 to 0.4 of it, and some lie between.", "The hybrid's gaps of these glasses can miss those of real films by about 2 eV either way. Silica's is 9.9 eV against a measured 8.9 (Afanas'ev and Stesmans, 2000), and MgO's barriers on GaN are 2.3 eV for holes and 0.1 for electrons, against a measured 1.2 and 2.8 (Supardan and colleagues, 2019)."], "percent_of_stacks_with_a_gap": 90.0, "channel_gap_ev": 3.154, "values": {"electron_barrier_ev": 3.573, "hole_barrier_ev": 1.792, "insulator_gap_ev": 8.519, "density_g_cm3": 2.169, "optical_permittivity": 2.148}, "standard_errors_of_sampling": {"electron_barrier_ev": 0.274, "hole_barrier_ev": 0.262, "insulator_gap_ev": 0.232, "density_g_cm3": 0.034, "optical_permittivity": 0.02}, "partly_crystallised_but_counted_with_the_rest": {"stacks": "0 of 10", "cells_of_the_glass": "0 of 6"}, "definitions": "The barrier for holes is the channel's valence edge less the insulator's, and that for electrons is the insulator's conduction edge less the channel's. By our own rule, the glass's valence edge passes over one filled level for every 20 anions, which in oxides usually puts it 0.2 to 0.7 eV under the highest, and with nitrogen can put it further. Its conduction edge passes over up to as many empty levels that are spread over fewer than ten atoms.", "run_times": ["r²SCAN and HSE06 on the channel's crystal in our DFT code (4 atoms): 11 s on 16 vCPUs (Intel Xeon).", "melt, quench and vibrations of the glass with PET-MAD, 6 runs (125 atoms): 2,981 to 3,086 s each on 4 vCPUs (AMD EPYC).", "r²SCAN relaxation of the glass in our DFT code, 6 runs (125 atoms): 548 to 1,232 s each on 16 vCPUs (AMD EPYC, Intel Xeon).", "levels of the glass in our DFT code, once with HSE06 and twice with dielectric-dependent PBE0, 6 runs (125 atoms): 271 to 444 s each on 16 vCPUs (AMD EPYC).", "melt and quench of the insulator on the channel with PET-MAD, 10 runs (312 atoms): 789 to 1,747 s each on 16 vCPUs (AMD EPYC, Intel Xeon).", "r²SCAN relaxation of the stack in our DFT code, 10 runs (402 atoms): 391 to 982 s each on 16 vCPUs (AMD EPYC, Intel Xeon)."]}